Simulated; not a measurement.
{"formula": "FePd12Ga3", "space_group": "P4/mmm", "property": "relaxed structure and formation energy", "method": {"name": "r²SCAN", "program": "dft", "known_error": "On magnetic metals in our tests, it missed measured formation enthalpies by 0.08 eV per atom and volumes by 2% on average. Its competing phases and elements may have used any of our builds. Put on one zero, their energies agreed within 0.13 meV per atom in nine of ten, but about one magnetic run in fifty ended in another state."}, "notes": ["A learned potential took the relaxation's first steps, and DFT finished it. No distortion of lower symmetry was looked for, except any that an order of spins or orbitals brings, so the crystal may be unstable against one.", "The hull is built from a list of measured and predicted phases of these elements, in the same method. Most of those were relaxed by a learned potential and then loosely by DFT, which in a few left the potential's cell as it was.", "In our tests the cohesive energies of 22 transition metals missed by 0.4 eV per atom on average, and a compound carries its elements' errors in proportion.", "The states at the Fermi level are averaged over about 0.1 eV.", "A label such as Pd1 counts that element's sites, in the structure's order.", "Our list of phases has no other structure of this formula, so none was compared.", "r²SCAN puts the magnetic metals Cr, Fe and Co too low in energy beside many of their compounds, so one that has been made can seem unstable, most of all where that element is among its competing phases. In our tests, the formation energies of CoSb, Co₂P, Zr₂Co, HfCo₂, FeGe, FeSi and Cr₃Si lay about 0.1 to 0.2 eV per atom above measured ones, but those of Pt's alloys with Cr or Fe (CrPt₃, FePt, FePt₃ and Fe₃Pt) lay about as far below.", "r²SCAN can give a metal moments that are too large, or that the real one lacks, and can choose the wrong order."], "structure": {"cell": {"a": 3.896, "c": 15.38}, "sites": [["Fe", "1a", 0, 0, 0], ["Pd", "1c", 0.5, 0.5, 0], ["Pd", "1d", 0.5, 0.5, 0.5], ["Pd", "2h", 0.5, 0.5, 0.2481], ["Pd", "4i", 0, 0.5, 0.1226], ["Pd", "4i", 0, 0.5, 0.374], ["Ga", "1b", 0, 0, 0.5], ["Ga", "2g", 0, 0, 0.2513]], "relaxed_in": "r²SCAN", "before_relaxation": {"source": "a calculated one from the Alexandria database", "space_group": "P4/mmm", "cell": {"a": 3.929, "c": 15.546}, "sites": [["Fe", "1a", 0, 0, 0], ["Pd", "1c", 0.5, 0.5, 0], ["Pd", "1d", 0.5, 0.5, 0.5], ["Pd", "2h", 0.5, 0.5, 0.248], ["Pd", "4i", 0, 0.5, 0.1224], ["Pd", "4i", 0, 0.5, 0.374], ["Ga", "1b", 0, 0, 0.5], ["Ga", "2g", 0, 0, 0.2508]]}}, "values": {"formation_energy_eV_per_atom": -0.375, "energy_above_hull_meV_per_atom": 49, "cohesive_energy_eV_per_atom": 4.27, "band_gap_eV": 0.0, "states_at_fermi_level_per_eV_per_atom": 0.75, "unenhanced_sommerfeld_coefficient_mJ_per_K2_per_mol_of_atoms": 1.77, "density_g_per_cm3": 10.97, "volume_Å3_per_atom": 14.59, "magnetic_order": "antiferromagnetic", "kind_of_order_is_decided_in_this_method": true, "net_moment_μB_per_formula_unit": 0.0, "dimensions_of_bonding": 3, "is_polar": false, "nearest_neighbours_Å": {"Fe–Pd": 2.71, "Pd–Ga": 2.71, "Pd–Pd": 2.71}, "neighbours": {"Fe": "12 Pd (8 at 2.71 and 4 at 2.76 Å) [cuboctahedron]", "Pd1": "8 Pd at 2.71 Å and 4 Fe at 2.76 Å [cuboctahedron]", "Pd2 and Pd3": "8 Pd at 2.74 to 2.75 Å and 4 Ga at 2.76 Å [cuboctahedron]", "Pd4": "2 Fe at 2.71 Å, 8 Pd (2 at 2.71, 2 at 2.74 and 4 at 2.76 Å) and 2 Ga at 2.78 Å [cuboctahedron]", "Pd5": "4 Ga (2 at 2.71 and 2 at 2.75 Å) and 8 Pd (4 at 2.75 and 4 at 2.76 Å) [cuboctahedron]", "Ga1 and Ga2": "12 Pd at 2.71 to 2.78 Å [cuboctahedron]"}, "shortest_distances_of_other_pairs_Å": {"Ga–Ga": 3.83, "Fe–Ga": 3.86, "Fe–Fe": 3.9}, "lowest_mixture_of_other_formulas": [{"formula": "Pd13Ga5", "space_group": "C2/m", "share_of_atoms": 0.675, "formation_energy_eV_per_atom": -0.558, "structure_is_from": "the Materials Project"}, {"formula": "FePd5", "space_group": "Cmmm", "share_of_atoms": 0.175, "formation_energy_eV_per_atom": -0.135, "structure_is_from": "Alexandria"}, {"formula": "Fe2Pd7", "space_group": "Fmmm", "share_of_atoms": 0.15, "formation_energy_eV_per_atom": -0.157, "structure_is_by_analogy": true}], "energy_above_that_mixture_meV_per_atom": 49}, "notes_on_the_results": {"notes": ["The formation energy is relative to ferromagnetic bcc Fe, fcc Pd (ferromagnetic in r²SCAN, unlike the real metal; the moments lower that metal by about 10 meV per Pd atom) and α-Ga."]}, "run_times": {"relaxation_and_ground_state": ["The learned potential PET-OMat, first guess at the structure, which DFT may not use (16 atoms): 7 s on 4 vCPUs (AMD EPYC).", "r²SCAN single point, 4 runs (16 atoms): from 20 s (36 k-points, spin-polarised) to 37 s (200 k-points, spin-polarised, light settings) on 4 vCPUs (Intel Xeon), summing to 1.9 min.", "r²SCAN single point, 11 runs (spin-polarised): from 16 s (16 atoms, 256 k-points, light settings) to 3.9 min (32 atoms, 576 k-points) on 16 vCPUs, summing to 11 min.", "r²SCAN relaxation (16 atoms, 196 k-points, spin-polarised, 5 steps): 32 s on 16 vCPUs (Intel Xeon).", "r²SCAN single point with band energies (32 atoms, 576 k-points, bands at 77 k-points, spin-polarised): 1.9 min on 16 vCPUs (AMD EPYC).", "Together these used 3.8 vCPU-hours."]}}